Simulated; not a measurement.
{"formula": "Eu2Nb2O7", "space_group": "C2/m", "property": "magnetocrystalline anisotropy and orbital moments", "method": {"name": "r²SCAN with spin–orbit coupling, by second variation with a local stand-in for r²SCAN's exchange–correlation kernel in the spins' response, and then self-consistently", "program": "dft", "known_error": "On insulators of Gd and Eu in our tests, the results that passed our checks missed the measured anisotropy by up to 0.4 meV for each such atom."}, "notes": ["The finest k-mesh has 640 points, with 111 empty bands and a smearing of 0.05 eV.", "The remaining notes are on the crystal's structure and ground state.", "r²SCAN can make the volume of a compound of divalent Eu 5% too small.", "r²SCAN puts europium's filled 4f states too high, so the real gap may be much wider than r²SCAN's.", "r²SCAN can choose the wrong magnetic order, or give one to a crystal that really has none."], "values": {}, "structure": {"cell": {"a": 6.89, "b": 10.099, "c": 5.577, "beta": 101.64}, "sites": [["Eu", "4g", 0, 0.313, 0], ["Nb", "4i", 0.2502, 0, 0.3942], ["O", "2c", 0, 0, 0.5], ["O", "4i", 0.4321, 0, 0.7042], ["O", "8j", 0.2261, 0.1542, 0.2112]], "relaxed_in": "r²SCAN", "starting_structure": "a calculated one from the Alexandria database"}, "ground_state": {"method": "r²SCAN", "program": "dft", "energy_above_hull_meV_per_atom": 77, "magnetic_order": "ferromagnetic"}, "notes_on_the_results": {"notes": ["None of the figures below is given as a value, since in r²SCAN Eu's f shell has an orbital moment of 0.32 μB against its spin, so it isn't just half filled, and semilocal functionals misjudge f levels that lie so near the Fermi level.", "Spin–orbit coupling is added to the collinear state by second variation, and then self-consistently. In r²SCAN the spin moments within atomic spheres are Eu 6.56, Nb 0.09 μB. The net spin moment gives μ₀M = 0.86 T. Without spin–orbit coupling, and on a rough k-mesh, the gap is about 0.2 eV. With the coupling, the narrowest in the self-consistent runs is 0.07 eV.", "The easiest direction comes out as [0.78 0 1]. Spins along b cost 2.42 meV per magnetic atom more, and along [−0.85 0 1], the hardest, 3.23. The barrier between the first two is K = 4.08 MJ/m³, to within about 0.14 from the k-points and their smearing.", "Orbital moments within atomic spheres, in second variation, with the spins along [0.78 0 1] and then along b, and positive where parallel to the atom's spin: Eu −0.318 and −0.268; Nb 0.004 and −0.007 μB.", "The remaining notes are on the crystal's structure and ground state.", "The crystal lies 77 meV per atom above another structure of this formula, one built by analogy with a form of Sr₂Nb₂O₇, in space group Cmc2_1."]}, "run_times": {"this_property": ["r²SCAN single point with force-theorem magnetic anisotropy, 2 runs (11 atoms, 80 k-points, spin-polarised): 30 s and 97 s (640-point k-mesh for the non-self-consistent bands) on 16 vCPUs (Intel Xeon).", "pymatgen, Ewald sums of magnetic dipoles: 1 s on 4 vCPUs (AMD EPYC).", "r²SCAN+SOC single point, 4 runs (11 atoms, 640 k-points): 6.1 to 10 min each on 16 vCPUs, summing to 34 min.", "Together these used 9.6 vCPU-hours."]}}